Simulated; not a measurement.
{"series": "XPS lines: F, at the dangling bond that H124 leaves in a stack of SiO₂ on Si(110), and in stacks of the same bonding, by the channel's share of Ge", "what_changes": "the channel's share of Ge. The atom with the hole differs too, as each member says", "about": "These values are gathered from the members' own records, and the series may have further members that aren't given here. A pair of members is compared in the methods that have both. The methods disagree on it if two put it in opposite orders, each by more than any stated margin, and it's otherwise too close to tell if one is within that margin. Signs are counted likewise. A percentage is null where the mean size is within the margin. Agreement between methods doesn't show that they're right.", "quantities": [{"quantity": "the added atom's F 1s binding energy from the valence edge of the first layer, in eV, with the defect in charge 0", "methods_and_checks": [{"for": ["0%: a dangling bond on Si, backed by three Si (a centre of the Pb family), with F (built at H124), 0.1 Å into the Si from interface 2: F232, added, with bonds to one Si"], "about": "XPS binding energies by ΔSCF in VASP 6.6.1, with plane waves to 420 eV and PAW potentials, in the screened hybrid HSE06, the meta-GGA r²SCAN and the GGA PBEsol, each self-consistent. A binding energy is the total energy with one core electron taken from one atom, less the ground state's, with the atoms held. The valence electrons relax about the hole. The hole is spherical and has no spin, and the other core electrons are frozen, so there are no multiplets, spin–orbit splittings, satellites or widths. The structures were relaxed beforehand in our DFT code's HSE06. The runs have the one k-point (¼, ¼, ¼). The electron leaves the cell, and the hole's periodic images are removed by this study's own solution of Komsa and Pasquarello's model, with the layers' calculated optical permittivities. That leaves a lone hole at its nearest interface, with the thick layer on each side going on for ever, and with any layer of under 8.5 Å between them as it is. No layer has free carriers. The defect has the lowest form that a search found near its site, from starts that were built by rule or proposed by learned potentials. It's named as it was built, and its bonds show what it became. Only a few of the added and near atoms have a hole. Most near ones were picked for a bond to an added atom or for the largest change of their potential in our DFT code, so they aren't typical. Each charge has the spin that a search for lower electronic states found in our DFT code, and keeps it with the hole. Of the charges that stayed at the defect, those given are up to three that HSE06 has lowest as the Fermi level crosses the gap of Si, with the one at its top, and the neutral one of a bare O vacancy. None under −4 was tried, and those over +4 only for some impurities and added protons. The defect's own images are removed by that model too, with static permittivities, and its cell is lined up with the clean stack at the far atoms. Each binding energy is calculated as a difference from the same line in a gas, and put on an absolute scale by the measured F 1s at 694.23 eV in HF (as given in Huang, J. Chem. Theory Comput., 20, 7990, 2024). A shift uses no measured value. The valence edge of Si is its bulk's, at the layer's middle in the clean stack, in each functional's own bands, and a crystal's includes spin–orbit coupling. Its distance from this cell's last filled level is our DFT code's, with r²SCAN's for PBEsol. A measurement from the Fermi level is higher by that level's height over the edge. Against measurements, this study's HSE06 values (r²SCAN's at metals) were off on average by 0.32 eV (28.4%) in 55 shifts of atoms at interfaces or defects (with the right sign in 50 of the 51 of 0.3 eV or more), 0.33 eV (12.1%) in 16 shifts between layers (with the right sign in 16 of the 16 of 0.3 eV or more) and 0.42 eV (42% of a typical shift of 1 eV) in 38 lines counted from another element's or from a metal's Fermi level. Our marks are 25% with nine right signs in ten for each of the first two groups, and 0.5 eV for the third. By those, the first misses. Without GeO₂'s values, whose miss led us to change Ge's PAW file, the first group was 0.29 eV (26.6%) off, and the first misses. 49 more measured values have no calculated one. A measured peak's assignment to a bonding is itself often inferred, and some were measured on another shell, as Ga's and Ge's 3d. As a test of the frozen core, HSE06's shifts between gas molecules were set against all-electron ΔSCF in PySCF: F 1s was, on average over 9 shifts, 0.05 eV (3%) off, mostly too large. Each value is one atom's, in one small model, and atoms of one bonding differ by a few tenths of an eV in a glass. The core is frozen but for the hole."}, {"for": ["25%: a dangling bond on Si, backed by three Si (a centre of the Pb family), with F (built at H124), 0.1 Å into the Si₀.₇₅Ge₀.₂₅ from interface 2: F232, added, with bonds to one Si"], "about": "XPS binding energies by ΔSCF in VASP 6.6.1, with plane waves to 420 eV and PAW potentials, in the screened hybrid HSE06, the meta-GGA r²SCAN and the GGA PBEsol, each self-consistent. A binding energy is the total energy with one core electron taken from one atom, less the ground state's, with the atoms held. The valence electrons relax about the hole. The hole is spherical and has no spin, and the other core electrons are frozen, so there are no multiplets, spin–orbit splittings, satellites or widths. The structures were relaxed beforehand in our DFT code's HSE06. The runs have the one k-point (¼, ¼, ¼). The electron leaves the cell, and the hole's periodic images are removed by this study's own solution of Komsa and Pasquarello's model, with the layers' calculated optical permittivities. That leaves a lone hole at its nearest interface, with the thick layer on each side going on for ever, and with any layer of under 8.5 Å between them as it is. No layer has free carriers. The defect has the lowest form that a search found near its site, from starts that were built by rule or proposed by learned potentials. It's named as it was built, and its bonds show what it became. Only a few of the added and near atoms have a hole. Most near ones were picked for a bond to an added atom or for the largest change of their potential in our DFT code, so they aren't typical. Each charge has the spin that a search for lower electronic states found in our DFT code, and keeps it with the hole. Of the charges that stayed at the defect, those given are up to three that HSE06 has lowest as the Fermi level crosses the gap of Si₀.₇₅Ge₀.₂₅, with the one at its top, and the neutral one of a bare O vacancy. None under −4 was tried, and those over +4 only for some impurities and added protons. The defect's own images are removed by that model too, with static permittivities, and its cell is lined up with the clean stack at the far atoms. Each binding energy is calculated as a difference from the same line in a gas, and put on an absolute scale by the measured F 1s at 694.23 eV in HF (as given in Huang, J. Chem. Theory Comput., 20, 7990, 2024). A shift uses no measured value. The valence edge of Si₀.₇₅Ge₀.₂₅ is its bulk's, at the layer's middle in the clean stack, in each functional's own bands, and a crystal's includes spin–orbit coupling. Its distance from this cell's last filled level is our DFT code's, with r²SCAN's for PBEsol. A measurement from the Fermi level is higher by that level's height over the edge. Against measurements, this study's HSE06 values (r²SCAN's at metals) were off on average by 0.32 eV (28.4%) in 55 shifts of atoms at interfaces or defects (with the right sign in 50 of the 51 of 0.3 eV or more), 0.33 eV (12.1%) in 16 shifts between layers (with the right sign in 16 of the 16 of 0.3 eV or more) and 0.42 eV (42% of a typical shift of 1 eV) in 38 lines counted from another element's or from a metal's Fermi level. Our marks are 25% with nine right signs in ten for each of the first two groups, and 0.5 eV for the third. By those, the first misses. Without GeO₂'s values, whose miss led us to change Ge's PAW file, the first group was 0.29 eV (26.6%) off, and the first misses. 49 more measured values have no calculated one. A measured peak's assignment to a bonding is itself often inferred, and some were measured on another shell, as Ga's and Ge's 3d. As a test of the frozen core, HSE06's shifts between gas molecules were set against all-electron ΔSCF in PySCF: F 1s was, on average over 9 shifts, 0.05 eV (3%) off, mostly too large. Each value is one atom's, in one small model, and atoms of one bonding differ by a few tenths of an eV in a glass. The core is frozen but for the hole."}], "members": [{"member": "0%: a dangling bond on Si, backed by three Si (a centre of the Pb family), with F (built at H124), 0.1 Å into the Si from interface 2: F232, added, with bonds to one Si", "HSE06": 684.48, "r²SCAN": 684.85, "PBEsol": 684.96}, {"member": "25%: a dangling bond on Si, backed by three Si (a centre of the Pb family), with F (built at H124), 0.1 Å into the Si₀.₇₅Ge₀.₂₅ from interface 2: F232, added, with bonds to one Si", "HSE06": 684.72, "r²SCAN": 685.07, "PBEsol": 685.16}], "agreement": {"margin": 0.1, "all methods": {"on_each_member's_sign": {"agree": 2, "disagree": 0}, "on_each_pair's_order": {"agree": 1, "disagree": 0}}, "r²SCAN against HSE06": {"on_each_member's_sign": {"agree": 2, "disagree": 0}, "on_each_pair's_order": {"agree": 1, "disagree": 0}, "mean_difference": 0.36, "mean_absolute_difference_as_percent_of_the_mean_size": 0.1, "mean_absolute_difference_in_changes_between_members_as_percent_of_their_mean_size": 8.3}, "PBEsol against HSE06": {"on_each_member's_sign": {"agree": 2, "disagree": 0}, "on_each_pair's_order": {"agree": 1, "disagree": 0}, "mean_difference": 0.46, "mean_absolute_difference_as_percent_of_the_mean_size": 0.1, "mean_absolute_difference_in_changes_between_members_as_percent_of_their_mean_size": 16.7}}}, {"quantity": "the change that the defect makes in an atom's O 1s binding energy, in eV, with the defect in charge 0", "methods_and_checks": [{"for": ["0%: a dangling bond on Si, backed by three Si (a centre of the Pb family), with F (built at H124), 0.1 Å into the Si from interface 2: O169, 3.3 Å from the defect's centre, with bonds to two Si"], "about": "XPS binding energies by ΔSCF in VASP 6.6.1, with plane waves to 420 eV and PAW potentials, in the screened hybrid HSE06, the meta-GGA r²SCAN and the GGA PBEsol, each self-consistent. A binding energy is the total energy with one core electron taken from one atom, less the ground state's, with the atoms held. The valence electrons relax about the hole. The hole is spherical and has no spin, and the other core electrons are frozen, so there are no multiplets, spin–orbit splittings, satellites or widths. The structures were relaxed beforehand in our DFT code's HSE06. The runs have the one k-point (¼, ¼, ¼). The electron leaves the cell, and the hole's periodic images are removed by this study's own solution of Komsa and Pasquarello's model, with the layers' calculated optical permittivities. That leaves a lone hole at its nearest interface, with the thick layer on each side going on for ever, and with any layer of under 8.5 Å between them as it is. No layer has free carriers. The defect has the lowest form that a search found near its site, from starts that were built by rule or proposed by learned potentials. It's named as it was built, and its bonds show what it became. Only a few of the added and near atoms have a hole. Most near ones were picked for a bond to an added atom or for the largest change of their potential in our DFT code, so they aren't typical. Each charge has the spin that a search for lower electronic states found in our DFT code, and keeps it with the hole. Of the charges that stayed at the defect, those given are up to three that HSE06 has lowest as the Fermi level crosses the gap of Si, with the one at its top, and the neutral one of a bare O vacancy. None under −4 was tried, and those over +4 only for some impurities and added protons. The defect's own images are removed by that model too, with static permittivities, and its cell is lined up with the clean stack at the far atoms. Each binding energy is calculated as a difference from the same line in a gas, and put on an absolute scale by the measured O 1s at 539.9 eV in H₂O (as given in Huang, J. Chem. Theory Comput., 20, 7990, 2024). A shift uses no measured value. The valence edge of Si is its bulk's, at the layer's middle in the clean stack, in each functional's own bands, and a crystal's includes spin–orbit coupling. Its distance from this cell's last filled level is our DFT code's, with r²SCAN's for PBEsol. A measurement from the Fermi level is higher by that level's height over the edge. Against measurements, this study's HSE06 values (r²SCAN's at metals) were off on average by 0.32 eV (28.4%) in 55 shifts of atoms at interfaces or defects (with the right sign in 50 of the 51 of 0.3 eV or more), 0.33 eV (12.1%) in 16 shifts between layers (with the right sign in 16 of the 16 of 0.3 eV or more) and 0.42 eV (42% of a typical shift of 1 eV) in 38 lines counted from another element's or from a metal's Fermi level. Our marks are 25% with nine right signs in ten for each of the first two groups, and 0.5 eV for the third. By those, the first misses. Without GeO₂'s values, whose miss led us to change Ge's PAW file, the first group was 0.29 eV (26.6%) off, and the first misses. 49 more measured values have no calculated one. A measured peak's assignment to a bonding is itself often inferred, and some were measured on another shell, as Ga's and Ge's 3d. Of the shifts in the first two groups, O's 12 were 0.50 eV (32.1%) off. As a test of the frozen core, HSE06's shifts between gas molecules were set against all-electron ΔSCF in PySCF: O 1s was, on average over 15 shifts, 0.02 eV (1%) off. Each value is one atom's, in one small model, and atoms of one bonding differ by a few tenths of an eV in a glass. The core is frozen but for the hole."}, {"for": ["25%: a dangling bond on Si, backed by three Si (a centre of the Pb family), with F (built at H124), 0.1 Å into the Si₀.₇₅Ge₀.₂₅ from interface 2: O169, 3.3 Å from the defect's centre, with bonds to two Si"], "about": "XPS binding energies by ΔSCF in VASP 6.6.1, with plane waves to 420 eV and PAW potentials, in the screened hybrid HSE06, the meta-GGA r²SCAN and the GGA PBEsol, each self-consistent. A binding energy is the total energy with one core electron taken from one atom, less the ground state's, with the atoms held. The valence electrons relax about the hole. The hole is spherical and has no spin, and the other core electrons are frozen, so there are no multiplets, spin–orbit splittings, satellites or widths. The structures were relaxed beforehand in our DFT code's HSE06. The runs have the one k-point (¼, ¼, ¼). The electron leaves the cell, and the hole's periodic images are removed by this study's own solution of Komsa and Pasquarello's model, with the layers' calculated optical permittivities. That leaves a lone hole at its nearest interface, with the thick layer on each side going on for ever, and with any layer of under 8.5 Å between them as it is. No layer has free carriers. The defect has the lowest form that a search found near its site, from starts that were built by rule or proposed by learned potentials. It's named as it was built, and its bonds show what it became. Only a few of the added and near atoms have a hole. Most near ones were picked for a bond to an added atom or for the largest change of their potential in our DFT code, so they aren't typical. Each charge has the spin that a search for lower electronic states found in our DFT code, and keeps it with the hole. Of the charges that stayed at the defect, those given are up to three that HSE06 has lowest as the Fermi level crosses the gap of Si₀.₇₅Ge₀.₂₅, with the one at its top, and the neutral one of a bare O vacancy. None under −4 was tried, and those over +4 only for some impurities and added protons. The defect's own images are removed by that model too, with static permittivities, and its cell is lined up with the clean stack at the far atoms. Each binding energy is calculated as a difference from the same line in a gas, and put on an absolute scale by the measured O 1s at 539.9 eV in H₂O (as given in Huang, J. Chem. Theory Comput., 20, 7990, 2024). A shift uses no measured value. The valence edge of Si₀.₇₅Ge₀.₂₅ is its bulk's, at the layer's middle in the clean stack, in each functional's own bands, and a crystal's includes spin–orbit coupling. Its distance from this cell's last filled level is our DFT code's, with r²SCAN's for PBEsol. A measurement from the Fermi level is higher by that level's height over the edge. Against measurements, this study's HSE06 values (r²SCAN's at metals) were off on average by 0.32 eV (28.4%) in 55 shifts of atoms at interfaces or defects (with the right sign in 50 of the 51 of 0.3 eV or more), 0.33 eV (12.1%) in 16 shifts between layers (with the right sign in 16 of the 16 of 0.3 eV or more) and 0.42 eV (42% of a typical shift of 1 eV) in 38 lines counted from another element's or from a metal's Fermi level. Our marks are 25% with nine right signs in ten for each of the first two groups, and 0.5 eV for the third. By those, the first misses. Without GeO₂'s values, whose miss led us to change Ge's PAW file, the first group was 0.29 eV (26.6%) off, and the first misses. 49 more measured values have no calculated one. A measured peak's assignment to a bonding is itself often inferred, and some were measured on another shell, as Ga's and Ge's 3d. Of the shifts in the first two groups, O's 12 were 0.50 eV (32.1%) off. As a test of the frozen core, HSE06's shifts between gas molecules were set against all-electron ΔSCF in PySCF: O 1s was, on average over 15 shifts, 0.02 eV (1%) off. Each value is one atom's, in one small model, and atoms of one bonding differ by a few tenths of an eV in a glass. The core is frozen but for the hole."}], "members": [{"member": "0%: a dangling bond on Si, backed by three Si (a centre of the Pb family), with F (built at H124), 0.1 Å into the Si from interface 2: O169, 3.3 Å from the defect's centre, with bonds to two Si", "HSE06": -0.08, "r²SCAN": -0.07, "PBEsol": -0.07}, {"member": "25%: a dangling bond on Si, backed by three Si (a centre of the Pb family), with F (built at H124), 0.1 Å into the Si₀.₇₅Ge₀.₂₅ from interface 2: O169, 3.3 Å from the defect's centre, with bonds to two Si", "HSE06": -0.08, "r²SCAN": -0.07, "PBEsol": -0.07}], "agreement": {"margin": 0.1, "all methods": {"on_each_member's_sign": {"agree": 0, "disagree": 0, "too_close_to_tell": 2}, "on_each_pair's_order": {"agree": 0, "disagree": 0, "too_close_to_tell": 1}}, "r²SCAN against HSE06": {"on_each_member's_sign": {"agree": 0, "disagree": 0, "too_close_to_tell": 2}, "on_each_pair's_order": {"agree": 0, "disagree": 0, "too_close_to_tell": 1}, "mean_difference": 0.01, "mean_absolute_difference_as_percent_of_the_mean_size": null, "mean_absolute_difference_in_changes_between_members_as_percent_of_their_mean_size": null}, "PBEsol against HSE06": {"on_each_member's_sign": {"agree": 0, "disagree": 0, "too_close_to_tell": 2}, "on_each_pair's_order": {"agree": 0, "disagree": 0, "too_close_to_tell": 1}, "mean_difference": 0.01, "mean_absolute_difference_as_percent_of_the_mean_size": null, "mean_absolute_difference_in_changes_between_members_as_percent_of_their_mean_size": null}}}, {"quantity": "the change that the defect makes in an atom's Si 2p binding energy, in eV, with the defect in charge 0", "methods_and_checks": [{"for": ["0%: a dangling bond on Si, backed by three Si (a centre of the Pb family), with F (built at H124), 0.1 Å into the Si from interface 2: Si8, bonded to the added F, with bonds to three Si and one F"], "about": "XPS binding energies by ΔSCF in VASP 6.6.1, with plane waves to 420 eV and PAW potentials, in the screened hybrid HSE06, the meta-GGA r²SCAN and the GGA PBEsol, each self-consistent. A binding energy is the total energy with one core electron taken from one atom, less the ground state's, with the atoms held. The valence electrons relax about the hole. The hole is spherical and has no spin, and the other core electrons are frozen, so there are no multiplets, spin–orbit splittings, satellites or widths. The structures were relaxed beforehand in our DFT code's HSE06. The runs have the one k-point (¼, ¼, ¼). The electron leaves the cell, and the hole's periodic images are removed by this study's own solution of Komsa and Pasquarello's model, with the layers' calculated optical permittivities. That leaves a lone hole at its nearest interface, with the thick layer on each side going on for ever, and with any layer of under 8.5 Å between them as it is. No layer has free carriers. The defect has the lowest form that a search found near its site, from starts that were built by rule or proposed by learned potentials. It's named as it was built, and its bonds show what it became. Only a few of the added and near atoms have a hole. Most near ones were picked for a bond to an added atom or for the largest change of their potential in our DFT code, so they aren't typical. Each charge has the spin that a search for lower electronic states found in our DFT code, and keeps it with the hole. Of the charges that stayed at the defect, those given are up to three that HSE06 has lowest as the Fermi level crosses the gap of Si, with the one at its top, and the neutral one of a bare O vacancy. None under −4 was tried, and those over +4 only for some impurities and added protons. The defect's own images are removed by that model too, with static permittivities, and its cell is lined up with the clean stack at the far atoms. Each binding energy is calculated as a difference from the same line in a gas, and put on an absolute scale by the measured Si 2p at 107.3 eV in SiH₄ (as given in Ozaki, arXiv:1607.05544, 2016). A shift uses no measured value. The valence edge of Si is its bulk's, at the layer's middle in the clean stack, in each functional's own bands, and a crystal's includes spin–orbit coupling. Its distance from this cell's last filled level is our DFT code's, with r²SCAN's for PBEsol. A measurement from the Fermi level is higher by that level's height over the edge. Against measurements, this study's HSE06 values (r²SCAN's at metals) were off on average by 0.32 eV (28.4%) in 55 shifts of atoms at interfaces or defects (with the right sign in 50 of the 51 of 0.3 eV or more), 0.33 eV (12.1%) in 16 shifts between layers (with the right sign in 16 of the 16 of 0.3 eV or more) and 0.42 eV (42% of a typical shift of 1 eV) in 38 lines counted from another element's or from a metal's Fermi level. Our marks are 25% with nine right signs in ten for each of the first two groups, and 0.5 eV for the third. By those, the first misses. Without GeO₂'s values, whose miss led us to change Ge's PAW file, the first group was 0.29 eV (26.6%) off, and the first misses. 49 more measured values have no calculated one. A measured peak's assignment to a bonding is itself often inferred, and some were measured on another shell, as Ga's and Ge's 3d. Of the shifts in the first two groups, Si's 36 were 0.20 eV (10.8%) off. As a test of the frozen core, HSE06's shifts between gas molecules were set against all-electron ΔSCF in PySCF: Si 2p was, on average over 5 shifts, 0.26 eV (12%) too large. Each value is one atom's, in one small model, and atoms of one bonding differ by a few tenths of an eV in a glass. The core is frozen but for the hole."}, {"for": ["25%: a dangling bond on Si, backed by three Si (a centre of the Pb family), with F (built at H124), 0.1 Å into the Si₀.₇₅Ge₀.₂₅ from interface 2: Si8, bonded to the added F, with bonds to three Si and one F"], "about": "XPS binding energies by ΔSCF in VASP 6.6.1, with plane waves to 420 eV and PAW potentials, in the screened hybrid HSE06, the meta-GGA r²SCAN and the GGA PBEsol, each self-consistent. A binding energy is the total energy with one core electron taken from one atom, less the ground state's, with the atoms held. The valence electrons relax about the hole. The hole is spherical and has no spin, and the other core electrons are frozen, so there are no multiplets, spin–orbit splittings, satellites or widths. The structures were relaxed beforehand in our DFT code's HSE06. The runs have the one k-point (¼, ¼, ¼). The electron leaves the cell, and the hole's periodic images are removed by this study's own solution of Komsa and Pasquarello's model, with the layers' calculated optical permittivities. That leaves a lone hole at its nearest interface, with the thick layer on each side going on for ever, and with any layer of under 8.5 Å between them as it is. No layer has free carriers. The defect has the lowest form that a search found near its site, from starts that were built by rule or proposed by learned potentials. It's named as it was built, and its bonds show what it became. Only a few of the added and near atoms have a hole. Most near ones were picked for a bond to an added atom or for the largest change of their potential in our DFT code, so they aren't typical. Each charge has the spin that a search for lower electronic states found in our DFT code, and keeps it with the hole. Of the charges that stayed at the defect, those given are up to three that HSE06 has lowest as the Fermi level crosses the gap of Si₀.₇₅Ge₀.₂₅, with the one at its top, and the neutral one of a bare O vacancy. None under −4 was tried, and those over +4 only for some impurities and added protons. The defect's own images are removed by that model too, with static permittivities, and its cell is lined up with the clean stack at the far atoms. Each binding energy is calculated as a difference from the same line in a gas, and put on an absolute scale by the measured Si 2p at 107.3 eV in SiH₄ (as given in Ozaki, arXiv:1607.05544, 2016). A shift uses no measured value. The valence edge of Si₀.₇₅Ge₀.₂₅ is its bulk's, at the layer's middle in the clean stack, in each functional's own bands, and a crystal's includes spin–orbit coupling. Its distance from this cell's last filled level is our DFT code's, with r²SCAN's for PBEsol. A measurement from the Fermi level is higher by that level's height over the edge. Against measurements, this study's HSE06 values (r²SCAN's at metals) were off on average by 0.32 eV (28.4%) in 55 shifts of atoms at interfaces or defects (with the right sign in 50 of the 51 of 0.3 eV or more), 0.33 eV (12.1%) in 16 shifts between layers (with the right sign in 16 of the 16 of 0.3 eV or more) and 0.42 eV (42% of a typical shift of 1 eV) in 38 lines counted from another element's or from a metal's Fermi level. Our marks are 25% with nine right signs in ten for each of the first two groups, and 0.5 eV for the third. By those, the first misses. Without GeO₂'s values, whose miss led us to change Ge's PAW file, the first group was 0.29 eV (26.6%) off, and the first misses. 49 more measured values have no calculated one. A measured peak's assignment to a bonding is itself often inferred, and some were measured on another shell, as Ga's and Ge's 3d. Of the shifts in the first two groups, Si's 36 were 0.20 eV (10.8%) off. As a test of the frozen core, HSE06's shifts between gas molecules were set against all-electron ΔSCF in PySCF: Si 2p was, on average over 5 shifts, 0.26 eV (12%) too large. Each value is one atom's, in one small model, and atoms of one bonding differ by a few tenths of an eV in a glass. The core is frozen but for the hole."}], "members": [{"member": "0%: a dangling bond on Si, backed by three Si (a centre of the Pb family), with F (built at H124), 0.1 Å into the Si from interface 2: Si8, bonded to the added F, with bonds to three Si and one F", "HSE06": 1.04, "r²SCAN": 1.02, "PBEsol": 0.93}, {"member": "25%: a dangling bond on Si, backed by three Si (a centre of the Pb family), with F (built at H124), 0.1 Å into the Si₀.₇₅Ge₀.₂₅ from interface 2: Si8, bonded to the added F, with bonds to three Si and one F", "HSE06": 1.03, "r²SCAN": 1.01, "PBEsol": 0.92}], "agreement": {"margin": 0.1, "all methods": {"on_each_member's_sign": {"agree": 2, "disagree": 0}, "on_each_pair's_order": {"agree": 0, "disagree": 0, "too_close_to_tell": 1}}, "r²SCAN against HSE06": {"on_each_member's_sign": {"agree": 2, "disagree": 0}, "on_each_pair's_order": {"agree": 0, "disagree": 0, "too_close_to_tell": 1}, "mean_difference": -0.02, "mean_absolute_difference_as_percent_of_the_mean_size": 1.9, "mean_absolute_difference_in_changes_between_members_as_percent_of_their_mean_size": null}, "PBEsol against HSE06": {"on_each_member's_sign": {"agree": 2, "disagree": 0}, "on_each_pair's_order": {"agree": 0, "disagree": 0, "too_close_to_tell": 1}, "mean_difference": -0.11, "mean_absolute_difference_as_percent_of_the_mean_size": 10.6, "mean_absolute_difference_in_changes_between_members_as_percent_of_their_mean_size": null}}}]}